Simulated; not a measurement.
{"formula": "In3(PO4)2", "space_group": "I-43d", "property": "point defect", "of": {"defect": "In vacancy"}, "method": {"name": "r²SCAN supercell at one k-point, searched from several starting structures in PBEsol, corrected for its size, and set against HSE06's band edges", "program": "VASP 6.6.1, with our DFT code for the band edges and the permittivity, and pydefect 0.10.1 for the correction", "known_error": "This sort of defect wasn't checked systematically, but donors' levels deeper than 0.1 eV were 0.4 eV from measured ones on average, and anion vacancies' 0.6 eV; formation energies were 0.5 eV off for Schottky and Frenkel pairs, nearly all in halides, and a like calculation of neutral oxygen vacancies was 0.8 eV off."}, "notes": ["The remaining notes are on the crystal's structure and ground state.", "The gap in r²SCAN is typically 20 to 30% too narrow, by our tests."], "caution": "Some of these results are doubtful; see the notes after them.", "values": {"stable_charges": null, "transition_levels": null, "formation_energy_with_fermi_level_at_valence_band_top_eV": null, "formation_energy_with_fermi_level_in_mid_gap_eV": null}, "structure": {"cell": {"a": 11.165}, "sites": [["In", "24d", 0.2558, 0, 0.25], ["P", "16c", 0.0452, 0.0452, 0.0452], ["O", "16c", 0.214, 0.214, 0.214], ["O", "48e", 0.0376, 0.3812, 0.1263]], "relaxed_in": "r²SCAN", "starting_structure": "a measured one from the Crystallography Open Database"}, "ground_state": {"method": "r²SCAN", "program": "our DFT code", "energy_above_hull_meV_per_atom": 0, "magnetic_order": "none"}, "notes_on_the_results": {"notes": ["Charges from +3 to −3 were calculated, in a supercell of 52 atoms whose images lie 9.7 Å apart. There, at one mean-value k-point, away from Γ, VASP relaxed 19 defect structures with PBEsol, and then, with r²SCAN, the best at each charge that the defect held. A relaxation stops, often at its first step in the second functional, once it is predicted to gain under 4 meV more in the first or 8 meV in the second, and that gain is counted. One that runs out of steps may have up to 50 meV left. The size correction (after Kumagai and Oba) uses a static permittivity of 24.", "The band edges are HSE06's, by our DFT code, 4.5 eV apart. Aligned by the mean electrostatic potential, HSE06's valence-band top lies 0.44 eV below r²SCAN's, and its conduction-band bottom 0.28 eV above r²SCAN's, whose gap is 3.76 eV with the supercell's settings. Unless it is said below, a deep level stays put while those edges move, so its depth changes by that edge's shift.", "The defect's levels aren't settled, since at a charge of +3, +2, +1 and 0 the whole cell rearranged. Started from the same rearrangement, the perfect supercell gains nothing that matters in PBEsol, so the rearrangement is the defect's own, and reaches too far for this cell.", "The study goes on without counting those runs of the defect, so none of the numbers below is settled. That leaves no calculated state at a charge of +3, +2 and +1, though one there may be stable. It may lie far lower, so any formation energy below may be far too high, and any charge beyond those that were calculated is a guess. As the Fermi level rises through the gap, the defect's charge goes from 0 to −1, then −2, then −3. (0/−1) lies 0.98 eV above the valence-band top and 3.50 eV below the conduction-band bottom: its hole traps itself on a bonded pair of In that were 2.74 Å apart. That comes from the closed shell's own orbital, counted from the band edge, which avoids the self-interaction that spreads such a carrier. This level moves with that edge, so HSE06's shift is no part of its depth. In our tests a carrier that spreads this far over its neighbours came out 0.2 to 0.3 eV too deep in a cell of the usual size. (−1/−2) lies 2.29 eV above the valence-band top and 2.19 eV below the conduction-band bottom. (−2/−3) lies 2.52 eV above the valence-band top and 1.96 eV below the conduction-band bottom.", "At a charge of −1, its 4 nearest O (at first 2.10 to 2.47 Å away) move about 0.15 Å outwards. At a charge of −2, with one unpaired electron and 65% of the atoms' spin on one In, its 4 nearest O (at first 2.10 to 2.47 Å away) move about 0.15 Å outwards. At a charge of −3, its 4 nearest O (at first 2.10 to 2.47 Å away) move about 0.15 Å outwards. At a charge of 0 the defect has the trapped hole. It is shared by two In that were already bonded, and hold 30% and 25% of its orbital. Their bond lengthens from 2.74 to 3.00 Å. The first In's 4 bonds to O, of 2.09 to 2.52 Å, shorten by between 0.02 and 0.23 Å.", "Formation energy, not settled: 2.53 eV with the Fermi level in mid-gap (3.79 eV at the valence-band top and −3.86 eV at the conduction-band bottom), under the conditions of growth that favour the defect most, with a chemical potential, counted from the element at 0 K, of −0.14 eV for In, in equilibrium with solid InPO₄ from the Materials Project. Under the conditions that favour it least, it costs 0.14 eV more. Where the energy is below zero, the defect would form until it had moved the Fermi level.", "At a charge of −2 the defect can capture a hole from the valence-band top, which frees 2.29 eV. Its luminescence isn't settled, since its levels aren't, so these numbers are only for information. The atoms then move, by 6.0 amu^½ Å in mass-weighted distance, and give 1.32 eV to phonons, so the emission peaks at 0.97 eV. Of that relaxation, 0.49 eV is the correction for the cell's size, mostly for the ions' polarisation beyond it. The motion and its forces are only those within the cell. By the forces that set off that motion, the phonons' mean energy is 47 meV, and so the Huang–Rhys factor is 28. That makes the band 0.59 eV wide at half its height in the cold, and 0.69 eV at 300 K. The two states' parabolas cross 0.18 eV up, which is the classical barrier to capture without light. Any error in HSE06's gap passes into these energies.", "At a charge of +3, +2, +1, 0 and −1 at least one starting structure didn't settle, or rearranged the whole cell, and is left out.", "These further numbers aren't settled. States at a charge of +3, +2, +1 and 0 aren't counted, since the whole cell rearranged. If they are counted, then by r²SCAN's own states, at +3, +2, +1, 0, −1, −2 and −3, without the trapped one, (+3/−1) lies 1.23 eV above the valence-band top, the uncounted state at a charge of +2 misses being stable by 0.25 eV, the uncounted state at a charge of +1 misses being stable by 0.04 eV and the uncounted state at a charge of 0 misses being stable by 0.28 eV."]}, "run_times": {"this_property": ["Our DFT code, r²SCAN single point (52 atoms, 3×3×3 k-mesh): 27 s on 4 vCPUs (AMD EPYC).", "Our DFT code, HSE06 single point with band energies (52 atoms, 2×2×2 k-mesh, bands at 1 k-point): 2.1 min on 16 vCPUs (AMD EPYC).", "Our DFT code, r²SCAN single point with band energies (52 atoms, 3×3×3 k-mesh, bands at 4 k-points): 16 s on 16 vCPUs (AMD EPYC).", "Our DFT code, r²SCAN DFPT Γ-point phonons, permittivity and Born charges with their ground state (52 atoms, 3×3×3 k-mesh, further k-points of its own for the field's response): 2.8 min on 16 vCPUs (AMD EPYC).", "pydefect, finite-size charge corrections, 38 runs: 2 to 3 s each on 4 vCPUs (AMD EPYC), summing to 79 s.", "Its runs, timed or not, include those on the perfect crystal, and any on an element, but not those behind its hull of competing phases."]}}